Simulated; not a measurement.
{"formula": "AgSbSeS", "space_group": "R3m", "property": "piezoelectric response", "method": {"name": "r²SCAN+rVV10, from the Berry phases and stresses of strained cells, the Born charges and the vibrations at Γ, at 0 K, with the response to a field in r²SCAN", "program": "dft", "known_error": "In our tests of r²SCAN on three crystals like wurtzite, d₃₃ was 2 to 20% from the measured one, and a soft crystal's coefficients, or those whose electrons' and atoms' parts largely cancel, can be much further off."}, "notes": ["The coefficients are the independent ones of one domain, in Voigt's notation, with x along a and y in the plane of a and b. e is for a held strain, and d for a free crystal. Both change sign in the inverted crystal.", "The values leave out spin–orbit coupling.", "The remaining notes are on the crystal's structure and ground state.", "r²SCAN+rVV10 puts Cu's and Ag's filled d levels too high, so such a compound's gap is typically 0.6 to 1.1 eV too narrow, and can close.", "With spin–orbit coupling a gap in r²SCAN+rVV10 is usually too narrow, so it needn't be nearer the real one than the gap without."], "caution": "Some of these results are doubtful; see the notes after them.", "values": {"largest_longitudinal_e_C_per_m2": null, "largest_longitudinal_d_pC_per_N": null, "largest_shear_d_pC_per_N": null, "size_of_hydrostatic_d_pC_per_N": null, "largest_longitudinal_g_mV_m_per_N": null, "largest_thickness_coupling_k2_percent": null, "largest_shear_thickness_coupling_k2_percent": null, "largest_clamped_film_e31f_C_per_m2": null, "largest_harvesting_figure_GPa": null, "e_C_per_m2": null, "d_pC_per_N": null}, "structure": {"cell": {"a": 4.585, "c": 17.434}, "sites": [["Ag", "3a", 0, 0, 0], ["Sb", "3a", 0, 0, 0.4993], ["Se", "3a", 0, 0, 0.3542], ["S", "3a", 0, 0, 0.8477]], "relaxed_in": "r²SCAN+rVV10", "starting_structure": "a calculated one from the Alexandria database"}, "ground_state": {"method": "r²SCAN+rVV10", "program": "dft", "energy_above_hull_meV_per_atom": 124, "magnetic_order": "none"}, "notes_on_the_results": {"notes": ["No reliable coefficients were found. With the atoms free, the lowest eigenvalue of the elastic constants, which counts a shear's constant twice, is −1.1 GPa, so in this method the structure is mechanically unstable. The lowest eigenvalue belongs to a strain in the proportions ε₅ = 0.4, ε₆ = 1, with x along a and y in the plane of a and b. What the strained cells gave in r²SCAN+rVV10 follows. Those numbers are for a cell that is held in this shape, and don't count as results. Elastic constants, with the atoms free and no field: C₁₁ = 78.9, C₁₂ = 75.2, C₁₃ = 16.8, C₃₃ = 43.3, C₄₄ = 12.3 and C₁₄ = −5.6 GPa. Piezoelectric stress coefficients, with x along a and y in the plane of a and b: e₁₅ = −0.09, e₂₂ = −0.52, e₃₁ = −0.38 and e₃₃ = −0.54 C/m².", "A run warned that its k-mesh is coarse for the Berry phase, since the states at two neighbouring points overlap by only 0.80. So e and the figures that follow from it may be off, by an amount that we haven't tested.", "The remaining notes are on the crystal's structure and ground state.", "Another structure of this formula, one from the Materials Project in space group P4/mmm, lies 33 meV per atom below the crystal."]}, "run_times": {"this_property": ["r²SCAN+rVV10 finite-difference Γ-point phonons with their ground state (4 atoms, 245 k-points): 44 s on 16 vCPUs (Intel Xeon).", "r²SCAN DFPT permittivity and Born charges with their ground state (4 atoms, 245 k-points, further k-points of its own for the field's response): 44 s on 4 vCPUs (AMD EPYC).", "r²SCAN+rVV10 single point with Berry-phase polarisation, 5 runs (4 atoms, 7×7×7 k-mesh): 18 to 26 s each on 4 vCPUs (Intel Xeon), summing to 1.9 min.", "Together these used 22 vCPU-minutes."]}}